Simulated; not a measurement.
{"formula": "Y5Os2O12", "space_group": "C2/m", "property": "magnetic ground state among collinear orders", "method": {"name": "r²SCAN", "program": "dft", "known_error": "On insulators without a U in our tests, it told rightly whether a magnet has a net moment or is an antiferromagnet in 124 of 135, missed measured ordered moments by 0.4 μB on average, and gave an order to 9 of 22 that really have none. Its competing phases and elements may have used any of our builds. Put on one zero, their energies agreed within 0.13 meV per atom in nine of ten, but about one magnetic run in fifty ended in another state."}, "notes": ["The moments are spins alone, and a site's is that within a sphere whose radius is about 0.4 of its atom's shortest bond. That holds only a third to three quarters of a 4d or 5d ion's spin.", "A label such as O1 counts that element's sites, in the structure's order.", "The values with spin–orbit coupling rest on a further run, with no atom moved and the spins started along c. All the others leave it out.", "The magnetic orders were compared without spin–orbit coupling, which is strong on Os, and can change which is lowest."], "caution": "Some of these results are doubtful; see the notes after them.", "values": {"magnetic_order": "antiferromagnetic", "kind_of_order_is_decided_in_this_method": true, "net_moment_μB_per_formula_unit": 0.0, "site_moments_μB": {"Os": [0.7, -0.7], "O1": [0.04, -0.04], "O4": [0.13, -0.13]}, "with_spin_orbit": {"sizes_of_spin_moments_μB": {"Os": 0.66}}, "without_it_on_the_same_k_points": {"sizes_of_spin_moments_μB": {"Os": 0.7}}, "list_of_orders": [{"order": "the ground state's order (spins opposed in none of the Os–Os pairs at 2.47 Å, all at 3.16 Å, half at 6.23 Å and none at 7.45 Å)", "energy_meV_per_magnetic_atom": -26}, {"order": "spins opposed in none of the Os–Os pairs at 2.47 Å, all at 3.16 Å, half at 6.23 Å and all at 7.45 Å", "energy_meV_per_magnetic_atom": -26}, {"order": "parallel spins on Os with the smaller Os opposed (0.3 to 0.8 μB on Os)", "energy_meV_per_magnetic_atom": -5.8}, {"order": "spins opposed in none of the Os–Os pairs at 2.47 Å, none at 3.16 Å, all at 6.23 Å and all at 7.45 Å", "energy_meV_per_magnetic_atom": -2.2}, {"order": "parallel spins", "energy_meV_per_magnetic_atom": 0}, {"order": "spins opposed in all of the Os–Os pairs at 2.47 Å, none at 3.16 Å, half at 6.23 Å and all at 7.45 Å", "energy_meV_per_magnetic_atom": 48}]}, "structure": {"cell": {"a": 12.459, "b": 5.627, "c": 7.448, "beta": 107.7}, "sites": [["Y", "2a", 0, 0, 0], ["Y", "4i", 0.302, 0, 0.1415], ["Y", "4i", 0.3118, 0, 0.6711], ["Os", "4h", 0, 0.2201, 0.5], ["O", "4i", 0.0008, 0, 0.2962], ["O", "4i", 0.4988, 0, 0.3257], ["O", "8j", 0.1533, 0.2517, 0.0734], ["O", "8j", 0.165, 0.2504, 0.5844]], "relaxed_in": "r²SCAN", "starting_structure": "a calculated one from the Open Quantum Materials Database"}, "ground_state": {"method": "r²SCAN", "program": "dft", "energy_above_hull_meV_per_atom": 7}, "notes_on_the_results": {"notes": ["By their coarse meshes of k-points, the list's energies can be several meV off.", "Spins are parallel out to 2.48 Å, and opposed in all of the Os–Os pairs at 3.15 Å. The spins form (110) layers 2.2 to 2.8 Å apart, two up and two down.", "This is the lowest state found from 13 collinear starts. The list's distances and energies, per Os, are from rougher runs with fewer k-points, on the structure relaxed from parallel spins. With the two compared states relaxed and with the full k-points, this state lies 27 meV per Os below the state that is the list's zero. The list leaves out further states, from −2.1 up.", "Without a U, the gap in r²SCAN of a compound with moments on an open d shell can be several times too narrow."]}}